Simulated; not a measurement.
{"formula": "BaCu3Se3", "space_group": "Pm-3n", "property": "plasma frequency and Fermi velocity", "method": {"name": "r²SCAN", "program": "The DFT code and BoltzTraP2 26.3.1", "known_error": "In our tests on 28 metals, its plasma frequencies missed the measured ones by 13% in the median and were mostly too high, most of all in the magnets Fe and FeSn, at 1.7 and 2.6 times the measured."}, "notes": ["BoltzTraP2 interpolated the bands from 40 irreducible k-points. The sums over the Fermi surface are at 300 K, without spin–orbit coupling. The plasma frequency is Drude's, unscreened. All electrons are taken to have one mean free path λ, which isn't calculated. Correlations that make electrons heavier are left out."], "values": {"plasma_frequency_eV": 2.84, "rms_fermi_velocity_1e5_m_per_s": 5.36, "resistivity_times_mean_free_path_1e-16_ohm_m2": 32.9}, "structure": {"cell": {"a": 6.778}, "sites": [["Ba", "2a", 0, 0, 0], ["Cu", "6c", 0.25, 0, 0.5], ["Se", "6d", 0.25, 0.5, 0]], "relaxed_in": "r²SCAN", "starting_structure": "a calculated one from the Alexandria database"}, "ground_state": {"method": "r²SCAN", "program": "dft", "energy_above_hull_meV_per_atom": 16, "magnetic_order": "none"}, "notes_on_the_results": {"notes": ["On their own k-mesh, these sums have 0.24 states per eV and atom at the Fermi level."]}, "run_times": {"this_property": ["r²SCAN single point with band energies, 2 runs (14 atoms, 128 k-points): 30 s (bands at 19 k-points) and 43 s (bands at 40 k-points) on 4 vCPUs (Intel Xeon).", "r²SCAN single point with band energies (14 atoms, 128 k-points, bands at 320 k-points): 48 s on 16 vCPUs (Intel Xeon).", "BoltzTraP2, band interpolation and Boltzmann transport, 2 runs (14 atoms, 4 bands): 3 s (19 irreducible k-points) and 3 s (40 irreducible k-points) on 4 vCPUs (Intel Xeon).", "Together these used 18 vCPU-minutes."]}}